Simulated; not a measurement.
{"step": "Ru(dmpd)2* → Ru(CH3C(CH)CHC(CH2)CH3)(dmpd)* + H*", "covered_by": "O*, 8 in the cell, or 5.0 a nm²", "abbreviations": {"dmpd": "2,4-dimethylpentadienyl, C7H11"}, "face": "Ru(0001)", "about": "Part of a network of reactions for the thermal atomic layer deposition of Ru on itself. The slab was cut from the crystal at rev-vdW-DF2's lattice (a = 2.711, c = 4.276 Å), and is 6.4 Å thick, with its lowest 50% of atoms held. In rev-vdW-DF2's tests of this slab with Cl, CO and an adatom, a finer k-mesh than the energies' moved an energy of adsorption by up to 0.01 eV (0.5%), a wider cell (where the site was the same) by 0.01 eV (0.6%), and more held layers by 0.07 eV (3.3%), where the percentages are of those energies' mean size.", "method": "Plane-wave PAW DFT in our DFT code. rev-vdW-DF2 made the structures and vibrations, from starts that learned potentials proposed, and r²SCAN+rVV10, optB88-vdW and RPBE are single points on those structures. optB88-vdW is close kin to rev-vdW-DF2, so their agreement shows little. RPBE has no dispersion, so it binds large fragments too weakly, to the slab and to each other. A star marks what is adsorbed. Energies are electronic, with no zero-point energy unless they say so. PET-MAD ran with D3 dispersion. The slab is Ru100, with its lowest 50 atoms held, in a cell of 1.59 nm² by 27.5 Å, with a dipole correction. Its k-mesh is 2×2 shifted for structures and 3×3 shifted for energies, which are extrapolated from a Gaussian smearing of 0.2 eV. Each energy had a search for lower electronic states. rev-vdW-DF2's also tested for a magnet, and the other methods have spin only where it found one. In a bond or a structure the slab's atoms are marked (s) and the layer's (l), and z is from the slab's highest atom under the layer alone. Atoms count as bonded within 1.22 times the sum of their covalent radii plus 0.1 Å, and hollows of different stacking aren't told apart. Wavenumbers are with the slab held still, so by the reduced mass the stretch of a bond to one of its atoms is too low, by up to about half where that atom is much the lighter. The layer is held still too, so the stretch of a heavy atom's bond to one of its light atoms can be several times too low. The layer's copies are spectators, and whatever the equation names is added to them. Every structure has that same count, which stay whole on the slab but are arranged anew, and its energy is taken against the layer alone, as its own search arranged it, which needn't be the lowest way. What is added can squeeze the spectators into the rest of a small cell, which can cost more than on a wide face at this coverage. Only a metal atom that is added, bare or in a complex, may bond to spectators, and not if one of its ligands is their like. Any other bond to one counts as another species, and so as another step. Whether such a layer would form, or last at a process's temperature, isn't tested here. Each reactant and product is at its lowest found, in a cell of its own with the whole layer. But Ru(dmpd)2* was sought by landing the free molecule, so a lower form may lie behind a barrier. A path may pass through such a form, and the values still count from the given one.", "the_layer_alone_in_rev-vdW-DF2": {"copies_by_their_bonds": {"O to 3 Ru": 8}}, "search": "The learned potential PET-MAD began 18 scans and 40 guesses with the bonds half made, tried tops in 64 further arrangements of the spectators, and refined the lowest. A further search put DFT's top on the clean face among the spectators. DFT tried only the lowest few paths, and a lower one may exist. Moves between sites, of the spectators too, are taken to be faster than the step.", "known_errors": ["Against 15 barriers of small molecules on Ru, Rh, Ir and NiAl, derived from measurements (three are those of functionals that match molecular beams, one of them RPBE), the mean absolute error was 0.41 eV (46% of the mean size) in rev-vdW-DF2, 0.50 (55%) in r²SCAN+rVV10, 0.35 (39%) in optB88-vdW and 0.16 (18%) in RPBE. On average rev-vdW-DF2 put the 7 from the gas 0.56 eV (77%) too low, the 5 splittings on the surface 0.29 eV (31%) too low and the 3 recombinations 0.28 eV (22%) too high. In rev-vdW-DF2, 29 differences between them of over 0.2 eV (0.87 on average) were 58% off, and 86% had the right sign. So rev-vdW-DF2 missed our pass mark (0.2 eV and 25%, with differences under 50% off and 85% right in sign). RPBE met it. Trends between faces are barely tested. No measured case had a halogen, a precursor or a large ligand, or was on Mo or a silicide.", "In all 26 whole reactions that were checked against tabulated enthalpies (of metal halides, carbonyls and RuO₄), all four methods put the way from the gaseous precursor to the film too far uphill, by a mean 1.6 to 1.9 eV a molecule (47% to 57% of the mean size). Their spread doesn't show this error, and how it's shared among the steps is unknown.", "That check is of clean faces. Among spectators only two values were checked, water's binding among O on Ru and CO's barrier to burning among O on Rh (with 0.44 of a layer, against the measured 0.5), and the mean absolute error was 0.18 eV (20% of the mean size) in rev-vdW-DF2, 0.33 (37%) in r²SCAN+rVV10, 0.18 (21%) in optB88-vdW and 0.27 (30%) in RPBE. These are too few for a pass.", "A lower arrangement may exist. A fragment that is no step's reactant has seldom had such a start.", "Of 161 random states and tops on covered faces, a search twice as long from another seed found one lower by over 0.1 eV for 29 (18%), by 1.12 eV at most, and only a higher one for 25. It found one for 1 of the 2 that had none.", "In 14 random cases with no spin in the narrower cells, VASP's r²SCAN+rVV10 gave the saddles' heights over their two ends within 0.008 eV of this program's on average (1.0% of their mean size), and 0.04 eV at worst."], "outcome": "The top is a saddle that was converged on DFT's forces, with a negative curvature along its mode. DFT relaxations from its two sides gave the structures before and after it. Those could stop at 0.05 eV/Å, so either may be a shelf and no true minimum.", "top_above_the_reactants_eV": {"covered": {"rev-vdW-DF2": 0.28, "r²SCAN+rVV10": 0.32, "optB88-vdW": 0.35, "RPBE": 0.45, "range": "0.17 eV, 49% of their mean size (0.07 eV without RPBE)"}, "clean": {"rev-vdW-DF2": 0.23, "r²SCAN+rVV10": 0.25, "optB88-vdW": 0.29, "RPBE": 0.35}}, "top_above_the_free_molecule_eV": {"covered": {"rev-vdW-DF2": -0.99, "r²SCAN+rVV10": -1.42, "optB88-vdW": -0.94, "RPBE": 1.77, "range": "3.19 eV, 249% of their mean size (0.48 eV without RPBE)", "signs": "differ, but only by RPBE's"}, "clean": {"rev-vdW-DF2": -1.23, "r²SCAN+rVV10": -1.71, "optB88-vdW": -1.13, "RPBE": 1.31}}, "rise_of_the_top_from_the_clean_face_eV": {"rev-vdW-DF2": 0.23, "r²SCAN+rVV10": 0.29, "optB88-vdW": 0.19, "RPBE": 0.47, "range": "0.28 eV, 95% of their mean size (0.10 eV without RPBE)", "signs": "agree"}, "rates": {"about": "By transition-state theory, at kT/h over the highest in free energy of the top and the two sides, with no tunnelling, diffusion or count of equivalent paths. Where two fragments meet, a constant is per site, and is to be multiplied by both coverages. The adsorbate's atoms vibrate harmonically on a rigid slab, with imaginary modes and those under 50 cm⁻¹ raised to that, which understates the entropy of what is loosely bound. They leave out the layer's own vibrations and the entropy of its arrangements. The products apart have no energy here, so no rise to them is counted.", "°C": [200, 300, 400], "forward": {"rev-vdW-DF2_zero_point_change_to_the_top_eV": -0.17, "rev-vdW-DF2_prefactor_over_the_top_at_300_°C_per_s": "1.3e+13", "log10_rate_constant_per_s": {"rev-vdW-DF2": [11.8, 12.1, 12.3], "r²SCAN+rVV10": [11.4, 11.8, 12.1], "optB88-vdW": [11.2, 11.6, 11.9], "RPBE": [10.0, 10.6, 11.1], "range": [1.8, 1.5, 1.2], "range_without_RPBE": [0.6, 0.5, 0.4]}}, "from_the_gas": {"about": "Of an ideal gas that is trapped at every collision, and then either leaves or takes this step, on 15 sites a nm². It assumes a free way to where the path begins, which may be a ready hole in the layer, so the real chance may be orders of magnitude lower.", "collisions_per_site_and_s_at_10_Pa": [4700.0, 4300.0, 4000.0], "log10_chance_per_collision_if_the_way_in_is_free": {"rev-vdW-DF2": [0.0, 0.0, 0.0], "r²SCAN+rVV10": [0.0, 0.0, 0.0], "optB88-vdW": [0.0, 0.0, 0.0], "RPBE": [-21.5, -18.5, -16.3], "range": [21.5, 18.5, 16.3], "range_without_RPBE": [0.0, 0.0, 0.0]}}}, "in_rev-vdW-DF2": {"apart": {"Ru(dmpd)2*": "C to 1 Ru (×2); C to 3 Ru"}, "along_the_path": {"before": {"eV_against_the_top_on_the_structures_mesh": -0.28, "parting_C31–H32_Å": 1.15, "bonded": "C to 1 Ru (×2); C to 3 Ru"}, "top": {"eV_against_the_top_on_the_structures_mesh": 0.0, "parting_C31–H32_Å": 1.59, "bonded": "C to 1 Ru (×2); C to 3 Ru; H to 1 Ru (×2)"}, "after": {"eV_against_the_top_on_the_structures_mesh": -0.79, "parting_C31–H32_Å": 3.15, "bonded": "C to 1 Ru (×2); C to 3 Ru; H to 3 Ru; H to 1 Ru"}}, "at_the_top": {"bonds_to_the_slab_Å": {"C20–Ru(s)": [2.3], "C30–Ru(s)": [2.38], "C31–Ru(s)": [2.12, 2.14, 2.24], "H32–Ru(s)": [1.82], "H33–Ru(s)": [1.9]}, "own_bonds_Å": {"Ru1–C2": 2.17, "Ru1–C5": 2.19, "C2–C5": 1.43, "C5–C6": 1.51, "Ru1–C10": 2.23, "C5–C10": 1.44, "Ru1–C12": 2.2, "C10–C12": 1.43, "Ru1–C13": 2.12, "C12–C13": 1.44, "C12–C16": 1.5, "Ru1–C20": 2.35, "Ru1–C23": 2.27, "C20–C23": 1.43, "C23–C24": 1.5, "Ru1–C28": 2.22, "C23–C28": 1.41, "Ru1–C30": 2.47, "C28–C30": 1.45, "C30–C31": 1.48, "Ru1–H32": 1.98, "C31–H33": 1.17, "C30–C34": 1.52}, "bader_charge_e": 0.03, "bader_charges_e": {"Ru1": 0.7, "C2": -0.11, "C5": -0.07, "C6": 0.02, "C10": -0.1, "C12": -0.05, "C13": -0.1, "C16": 0.02, "C20": -0.27, "C23": -0.04, "C24": 0.03, "C28": -0.1, "C30": -0.1, "C31": -0.39, "C34": -0.0}, "work_function_eV": {"the_layer_alone": 5.69, "with_it": 4.14}, "wavenumbers_cm-1": "641i 39 46 50 74 92 104 112 123 143 146 173 177 190 193 208 221 239 241 254 278 304 331 369 377 394 401 408 416 432 451 454 478 515 519 541 547 589 616 729 769 814 824 843 845 852 870 881 917 925 929 962 966 973 980 987 993 1003 1005 1007 1013 1027 1047 1052 1113 1185 1187 1243 1268 1324 1334 1340 1345 1355 1357 1360 1366 1394 1414 1418 1421 1424 1426 1428 1435 1437 1444 1473 1480 1483 2202 2602 2872 2919 2921 2928 2958 2974 2986 2995 2996 3006 3008 3025 3034 3036 3037 3057 3067 3086 3112", "to_the_nearest_spectators_Å": ["H22–O(l) 2.36", "H37–O(l) 2.80", "H11–O(l) 2.98"], "structure_Å": "Ru1 0.00 0.00 3.56; C2 1.27 -0.49 5.25; H3 0.74 -0.27 6.17; H4 2.31 -0.14 5.25; C5 1.03 -1.68 4.50; C6 2.17 -2.45 3.88; H7 3.06 -1.82 3.73; H8 2.48 -3.27 4.56; H9 1.90 -2.92 2.92; C10 -0.30 -2.12 4.18; H11 -0.37 -2.98 3.51; C12 -1.51 -1.39 4.38; C13 -1.49 -0.12 5.07; H14 -1.07 -0.03 6.07; H15 -2.39 0.49 4.92; C16 -2.76 -1.89 3.72; H17 -2.55 -2.56 2.88; H18 -3.34 -2.46 4.47; H19 -3.39 -1.07 3.37; C20 -1.39 1.32 2.20; H21 -1.07 0.32 1.79; H22 -2.44 1.35 2.48; C23 -0.53 2.14 3.00; C24 -1.15 3.24 3.81; H25 -2.12 2.94 4.21; H26 -1.32 4.10 3.14; H27 -0.49 3.57 4.62; C28 0.88 1.98 3.05; H29 1.39 2.65 3.74; C30 1.79 1.13 2.30; C31 1.53 -0.04 1.43; H32 0.26 -0.91 1.82; H33 2.37 -0.81 1.70; C34 3.22 1.28 2.80; H35 3.93 0.67 2.21; H36 3.31 0.97 3.85; H37 3.53 2.34 2.74; Ru(s) -1.17 1.51 -0.08; Ru(s) 1.59 1.46 -0.05; Ru(s) 0.19 -0.91 0.01; Ru(s) 2.90 -0.89 -0.12; O(l) -3.78 -0.10 1.18; O(l) 4.33 4.52 1.19; O(l) -1.07 -4.70 1.18"}}, "notes": ["In RPBE the reactant lies above the free molecule at this structure, so barriers and rates from that state mean little there."], "doubts": ["The barrier to getting through the layer from the gas has no estimate here, and may be what limits this step."], "run_times": ["a search for a fragment's layers with the learned potential PET-MAD (137 atoms): 3,325 s on 16 vCPUs (AMD EPYC).", "anneals by molecular dynamics, and relaxations with a learned potential, and not DFT (108 atoms): 91 s on one shared H100.", "relaxations with a learned potential, and not DFT (108 atoms): 1 s on one shared H100.", "rev-vdW-DF2 relaxation of a slab in our DFT code, 4 runs (108 atoms): 76 to 169 s each on 16 vCPUs (AMD EPYC).", "rev-vdW-DF2 single point on a slab in our DFT code, with a search for lower electronic states, 4 runs (108 to 145 atoms): 48 to 857 s each on 16 vCPUs (AMD EPYC).", "a search for a fragment's poses with the learned potential PET-MAD (137 atoms): 585 s on 16 vCPUs (AMD EPYC).", "a search for a step's saddles with the learned potential PET-MAD, 3 runs (137 to 145 atoms): 479 to 1,516 s each on 16 vCPUs (AMD EPYC, Intel Xeon).", "a search for a fragment's poses among spectators with the learned potential PET-MAD (145 atoms): 699 s on 16 vCPUs (Intel Xeon).", "rev-vdW-DF2 search for a saddle and its ends in our DFT code, with the learned potential PET-MAD choosing the steps, 3 runs (145 atoms): 1,811 to 2,055 s each on 16 vCPUs (AMD EPYC).", "r²SCAN+rVV10 single point on a slab in our DFT code, with a search for lower electronic states, 2 runs (108 to 145 atoms): 284 to 2,024 s each on 16 vCPUs (AMD EPYC, Intel Xeon).", "optB88-vdW single point on a slab in our DFT code, with a search for lower electronic states, 2 runs (108 to 145 atoms): 93 to 591 s each on 16 vCPUs (AMD EPYC, Intel Xeon).", "RPBE single point on a slab in our DFT code, with a search for lower electronic states, 2 runs (108 to 145 atoms): 75 to 232 s each on 16 vCPUs (AMD EPYC, Intel Xeon).", "rev-vdW-DF2 force constants of an adsorbate by finite differences in our DFT code, 7 runs (145 atoms): 1,049 to 1,768 s each on 16 vCPUs (AMD EPYC, Intel Xeon)."]}